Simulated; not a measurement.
{"formula": "Sn4SF6", "space_group": "Cmc2_1", "property": "band gap", "method": {"name": "HSE06, without phonons or spin–orbit coupling, but for the values that name the coupling", "program": "dft", "known_error": "In our tests on 150 semiconductors to which it gave 1 to 4 eV, HSE06 missed the measured gap by 0.3 eV on average, and was up to about 1 eV too narrow in ionic ones."}, "notes": ["HSE06's band edges were sought on its k-mesh, at points where the ground state's bands lie at or near their edges, and where its own levels pointed to a narrower gap. So a place that symmetry doesn't fix is usually taken from those bands, and is only rough.", "The change that spin–orbit coupling makes to the gap is from HSE06 made self-consistent with it.", "In our tests on 16 gaps under 4 eV, HSE06 with the coupling was 0.2 eV narrower than measured on average, and it can be 1 eV narrower in an ionic crystal.", "Coordinates of k are in the reciprocal axes of the conventional cell."], "structure": {"cell": {"a": 8.444, "b": 12.24, "c": 8.671}, "sites": [["Sn", "4a", 0, 0.1535, 0], ["Sn", "4a", 0, 0.3185, 0.4249], ["Sn", "8b", 0.226, 0.4211, 0.893], ["S", "4a", 0, 0.3401, 0.1306], ["F", "4a", 0, 0.1447, 0.4487], ["F", "4a", 0, 0.3801, 0.7823], ["F", "8b", 0.1778, 0.1, 0.1661], ["F", "8b", 0.2479, 0.2486, 0.8909]], "relaxed_in": "r²SCAN+rVV10", "starting_structure": "a calculated one from the Materials Project"}, "values": {"band_gap_eV": 3.14, "gap_type": "indirect, but nearly direct", "valence_top_at": "Γ", "conduction_bottom_at": "near k = (0.12, 0, 0)", "least_direct_gap_eV": 3.15, "least_direct_gap_at": "near k = (0.12, 0, 0)", "band_gap_with_spin_orbit_eV": 3.05, "least_direct_gap_with_spin_orbit_eV": 3.07}, "ground_state": {"method": "r²SCAN+rVV10", "program": "dft", "energy_above_hull_meV_per_atom": 70, "band_gap_eV": 2.63, "band_gap_with_spin_orbit_eV": 2.57, "magnetic_order": "none"}, "notes_on_the_results": {"notes": ["At their nearest, the two edges' k-points lie 0.09 Å⁻¹ apart.", "The remaining notes are on the crystal's structure and ground state.", "Another structure of this formula, one from the Materials Project in space group R3, lies 12 meV per atom below the crystal."]}, "run_times": {"this_property": ["HSE06 single point with band energies (22 atoms, 3×3×3 k-mesh, bands at 4 k-points): 95 s on 16 vCPUs (Intel Xeon).", "HSE06 single point with band energies, 2 runs (22 atoms, bands at 1 k-point): 33 s (8 k-points) and 67 s (3×3×3 k-mesh) on 16 vCPUs (Intel Xeon).", "HSE06+SOC single point with band energies (22 atoms, 8 k-points, bands at 1 k-point): 98 s on 32 vCPUs (Intel Xeon).", "Together these used 1.7 vCPU-hours."]}}